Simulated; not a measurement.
{"material": "amorphous SiO₂/largely crystalline HfO₂ with an oxide layer of 75% Pb and 25% Cs", "family": "dipole layers between amorphous silica and largely crystalline hafnia", "design": {"dopant": "Cs", "codopant": "Pb", "share": 75}, "added_cations_1e14_per_cm2": {"Cs": 1.81, "Pb": 5.44}, "method": "Learned potentials made this structure. NEP89 quenched the two films, and PET-MAD relaxed them, and then, with every mass set to 25 u, melted the middle of the stack at 5000 K, held it at 3200 K for 4.5 ps, cooled it to 1400 K in 9 ps and then to 100 K, and relaxed it. r²SCAN at 500 eV (PAW, Γ point, dipole correction) then relaxed it for up to 12 steps, towards 0.12 eV/Å. Atoms tagged 0 stayed where the potentials put them, and those tagged 2 moved as one body. The undoped stacks' and crystalline oxides' values were calculated beforehand in the DFT code, with the same PAW files. A threshold shift is the vacuum step of a blank, which is the same stack with a layer of HfO₂, less this stack's.", "check_against_measurements": "This method missed its check: for six elements, differences between mean shifts were 0.32 V off, where 0.25 was allowed and predicting no change gives 0.44. That supports a large change's direction, and not its size. The other quantities are unchecked. No measured shift was compared for Cs. No measured shift was compared for Pb.", "limits": "There is no silicon channel, gate metal or fixed charge, and the layer was put at the interface by hand. The potentials have no explicit long-range electrostatics. PET-MAD's energies favour large dipoles more than r²SCAN's do, so it probably exaggerates differences between layers. The slab's free faces can set its gap. The melt's height is fixed by an assumed volume for each oxide, which the added thickness mostly repeats.", "note": "This is one small glass. Its step scatters from glass to glass by 0.6 to 1.2 V, depending on the layer, so only the mean of many is a prediction. A state's shares are as the DFT code divides it among the atoms, and another division would give other shares.", "zero_of_the_shifts": "The blank only adds HfO₂ to HfO₂, which should shift nothing, yet its vacuum step lies 0.26 ± 0.05 V from that of the stack with no layer, for an unknown cause. So the zero of these shifts is unsure by about that much, and those from the blank were mostly more negative than the measured ones.", "threshold_shift_of_all_cells_V": {"mean": -1.32, "standard_error": 0.08, "cells": 127, "mean_from_the_stack_with_no_layer": -1.052}, "r2SCAN": {"vacuum_step_hafnia_less_silica_eV": -0.289, "slab_gap_eV": 3.851, "highest_filled_state_shares": {"O": 0.74, "Si": 0.0, "Hf": 0.05, "Pb": 0.2, "Cs": 0.0}, "lowest_empty_state_shares": {"O": 0.37, "Si": 0.01, "Hf": 0.04, "Pb": 0.54, "Cs": 0.03}, "threshold_shift_V": -1.128, "largest_force_left_eV_per_angstrom": 0.106, "dopants": {"Cs": {"effective_coordination_number": 5.12, "oxygen_bond_angstrom": 3.126, "share_of_its_oxygens_on_Si": 0.45, "share_of_its_oxygens_on_Hf": 0.55}, "Pb": {"effective_coordination_number": 3.49, "oxygen_bond_angstrom": 2.308, "share_of_its_oxygens_on_Si": 0.41, "share_of_its_oxygens_on_Hf": 0.59}}, "Si_O_Si_bridges": 45, "oxygens_on_one_Si": 6, "O_O_bonds": 0}, "structure_from_the_learned_potentials": {"cell_angstrom": [10.5, 10.5, 30.0], "elements": "O O O O O O Si O O O O O Si Si O O Si O O Si O O Si Si O O O Si O Si Si O O O O O Si O O O Si O O Si Si Si O Si Si Si Si Si O O Si Si O O O O O Si O O Si O O O O O O O Hf O Hf Hf O Hf Hf Hf O Hf O O O O O O O Hf Hf O Hf Hf O O O O Hf O O O Hf O O O O Hf O O O O O Hf O O O Hf Hf Hf O Hf O O O Hf Hf O O O O O O O O O O Hf Hf O O O Hf O Pb O O O O Pb Cs Pb O Pb O Cs Pb Pb O", "tags": "110111010000111101000011111101010110011010100010111110011111100110000001211121212222122121212111212211212112111221112111122221221122122221211122111111111111111", "positions_angstrom": [[9.224, 5.086, 10.006], [4.506, 1.059, 10.605], [5.738, 10.232, 6.334], [4.41, 7.256, 13.18], [3.296, 4.89, 13.372], [4.546, 9.843, 12.59], [6.43, 6.566, 7.563], [9.539, 7.15, 11.624], [1.25, 0.537, 7.447], [0.655, 1.933, 5.327], [3.642, 8.702, 6.772], [6.142, 5.999, 9.084], [7.342, 4.244, 13.122], [5.073, 6.739, 10.07], [10.079, 1.235, 9.08], [4.162, 1.937, 13.047], [0.728, 7.141, 7.964], [2.29, 1.92, 9.425], [9.621, 7.134, 5.417], [8.644, 1.46, 8.302], [10.139, 5.967, 7.721], [3.02, 0.403, 5.654], [4.53, 5.684, 12.759], [10.42, 2.107, 12.446], [7.152, 2.853, 14.001], [6.586, 0.973, 12.255], [7.457, 0.194, 14.605], [9.97, 8.598, 12.168], [0.461, 9.756, 5.222], [5.318, 8.426, 12.515], [0.999, 1.764, 8.484], [0.876, 5.322, 11.567], [2.16, 6.698, 7.311], [0.707, 7.078, 9.594], [7.48, 3.825, 11.55], [4.944, 6.432, 6.848], [1.363, 0.512, 5.831], [8.02, 2.67, 9.246], [9.916, 2.881, 11.126], [7.773, 0.113, 8.076], [3.327, 0.649, 9.61], [8.379, 9.39, 5.905], [8.599, 5.042, 13.705], [7.14, 9.61, 6.962], [4.124, 10.233, 6.712], [3.674, 7.267, 7.483], [5.967, 5.11, 13.265], [10.28, 2.947, 6.312], [10.354, 6.111, 10.62], [7.569, 1.373, 13.491], [1.11, 10.046, 11.324], [8.639, 3.62, 10.435], [6.679, 8.49, 13.346], [0.056, 8.493, 7.368], [9.87, 8.713, 5.915], [4.956, 0.885, 12.169], [1.088, 1.015, 12.027], [10.03, 9.709, 10.942], [4.492, 5.624, 11.105], [9.188, 8.966, 13.519], [3.432, 7.162, 19.101], [9.252, 5.818, 6.365], [8.962, 2.128, 6.85], [5.648, 7.959, 10.983], [7.774, 9.098, 14.366], [9.746, 4.379, 5.721], [3.961, 7.389, 9.078], [6.796, 8.162, 7.626], [7.65, 5.815, 6.77], [4.055, 0.388, 8.205], [0.745, 3.134, 7.627], [2.328, 10.001, 10.246], [5.222, 6.685, 23.248], [8.61, 9.457, 20.403], [5.087, 0.611, 19.237], [8.701, 5.73, 19.378], [5.222, 2.801, 24.721], [7.031, 8.302, 20.72], [3.472, 4.097, 24.351], [1.712, 0.468, 19.56], [1.722, 2.802, 24.724], [6.973, 9.348, 24.349], [10.472, 0.318, 22.963], [6.972, 2.847, 22.767], [6.943, 4.555, 19.074], [5.224, 8.053, 24.719], [5.222, 10.493, 24.773], [3.4, 1.772, 19.07], [3.47, 2.846, 22.766], [1.721, 5.677, 19.378], [3.472, 9.347, 24.349], [7.861, 8.292, 15.725], [6.97, 4.097, 24.351], [10.423, 3.04, 20.633], [10.485, 6.969, 19.231], [1.712, 4.211, 20.82], [3.472, 0.319, 22.96], [1.733, 9.527, 21.037], [8.72, 6.683, 23.249], [10.476, 8.098, 22.763], [1.803, 6.972, 21.08], [8.746, 1.747, 21.032], [10.472, 9.345, 24.35], [1.72, 1.711, 21.157], [3.473, 5.57, 22.962], [3.268, 9.697, 18.956], [5.129, 1.666, 21.118], [1.722, 6.683, 23.247], [1.598, 5.553, 17.272], [8.717, 4.253, 20.825], [8.733, 6.986, 21.139], [8.722, 8.052, 24.72], [8.722, 10.494, 24.778], [6.994, 3.056, 20.606], [3.552, 4.613, 19.106], [8.905, 5.678, 17.279], [10.473, 2.845, 22.769], [4.359, 8.392, 17.628], [10.449, 8.41, 20.592], [3.498, 3.154, 20.641], [0.293, 9.666, 18.971], [5.223, 1.434, 23.249], [3.473, 8.096, 22.764], [1.722, 5.243, 24.774], [5.222, 5.243, 24.776], [5.288, 5.695, 19.43], [1.722, 1.433, 23.251], [8.723, 2.802, 24.724], [5.214, 6.518, 17.408], [5.253, 4.198, 20.906], [8.718, 5.243, 24.777], [6.971, 5.569, 22.962], [10.451, 4.454, 19.068], [6.976, 8.098, 22.764], [1.722, 8.052, 24.718], [6.974, 0.321, 22.961], [1.723, 10.493, 24.777], [3.408, 8.385, 20.708], [10.471, 4.097, 24.353], [5.347, 9.444, 20.42], [5.183, 6.952, 21.098], [7.043, 7.111, 19.162], [8.724, 1.435, 23.252], [10.47, 5.57, 22.963], [3.413, 5.82, 15.996], [6.713, 1.761, 19.064], [1.116, 8.82, 12.442], [0.751, 3.095, 13.418], [9.141, 1.385, 13.095], [10.43, 4.094, 16.896], [3.216, 0.762, 15.422], [8.803, 0.495, 18.695], [0.254, 1.828, 18.996], [7.198, 6.141, 15.959], [5.448, 10.051, 17.545], [0.218, 8.163, 16.48], [0.355, 5.322, 13.673], [2.724, 3.35, 11.852], [3.226, 8.155, 16.132]]}, "structure_after_r2SCAN": {"cell_angstrom": [10.5, 10.5, 30.0], "elements": "O O O O O O Si O O O O O Si Si O O Si O O Si O O Si Si O O O Si O Si Si O O O O O Si O O O Si O O Si Si Si O Si Si Si Si Si O O Si Si O O O O O Si O O Si O O O O O O O Hf O Hf Hf O Hf Hf Hf O Hf O O O O O O O Hf Hf O Hf Hf O O O O Hf O O O Hf O O O O Hf O O O O O Hf O O O Hf Hf Hf O Hf O O O Hf Hf O O O O O O O O O O Hf Hf O O O Hf O Pb O O O O Pb Cs Pb O Pb O Cs Pb Pb O", "tags": "110111010000111101000011111101010110011010100010111110011111100110000001211121212222122121212111212211212112111221112111122221221122122221211122111111111111111", "positions_angstrom": [[9.312, 5.083, 10.035], [4.526, 1.08, 10.613], [5.738, 10.232, 6.334], [4.578, 7.294, 13.236], [3.448, 4.899, 13.503], [4.69, 9.847, 12.559], [6.43, 6.566, 7.563], [9.652, 7.12, 11.692], [1.25, 0.537, 7.447], [0.655, 1.933, 5.327], [3.642, 8.702, 6.772], [6.142, 5.999, 9.084], [7.466, 4.259, 13.178], [5.082, 6.743, 10.085], [10.082, 1.21, 9.06], [4.325, 1.96, 13.07], [0.728, 7.141, 7.964], [2.29, 1.914, 9.426], [9.621, 7.134, 5.417], [8.644, 1.46, 8.302], [10.139, 5.967, 7.721], [3.02, 0.403, 5.654], [4.653, 5.707, 12.853], [10.529, 2.112, 12.432], [7.227, 2.83, 14.005], [6.694, 1.0, 12.176], [7.532, 0.192, 14.541], [10.094, 8.57, 12.218], [0.461, 9.756, 5.222], [5.46, 8.44, 12.492], [0.999, 1.764, 8.484], [0.994, 5.317, 11.586], [2.16, 6.698, 7.311], [0.737, 7.072, 9.59], [7.59, 3.839, 11.599], [4.944, 6.432, 6.848], [1.363, 0.512, 5.831], [8.065, 2.686, 9.262], [10.006, 2.862, 11.102], [7.773, 0.113, 8.076], [3.346, 0.661, 9.622], [8.379, 9.39, 5.905], [8.736, 5.007, 13.771], [7.14, 9.61, 6.962], [4.124, 10.233, 6.712], [3.674, 7.267, 7.483], [6.097, 5.13, 13.34], [10.28, 2.947, 6.312], [10.448, 6.094, 10.661], [7.666, 1.371, 13.43], [1.194, 10.027, 11.348], [8.718, 3.619, 10.457], [6.872, 8.5, 13.234], [0.056, 8.493, 7.368], [9.87, 8.713, 5.915], [5.053, 0.891, 12.159], [1.176, 1.011, 12.006], [10.115, 9.67, 10.985], [4.562, 5.655, 11.185], [9.352, 8.961, 13.589], [3.94, 8.117, 19.514], [9.252, 5.818, 6.365], [8.962, 2.128, 6.85], [5.702, 7.97, 10.946], [7.89, 9.098, 14.336], [9.746, 4.379, 5.721], [3.961, 7.389, 9.078], [6.796, 8.162, 7.626], [7.65, 5.815, 6.77], [4.055, 0.388, 8.205], [0.745, 3.134, 7.627], [2.38, 9.982, 10.236], [5.66, 7.659, 23.663], [9.043, 10.398, 20.828], [5.526, 1.545, 19.687], [9.123, 6.68, 19.772], [5.659, 3.775, 25.137], [7.465, 9.234, 21.137], [3.909, 5.071, 24.767], [2.163, 1.418, 19.962], [2.16, 3.776, 25.139], [7.411, 10.322, 24.764], [10.91, 1.292, 23.378], [7.409, 3.821, 23.182], [7.351, 5.498, 19.441], [5.662, 9.027, 25.134], [5.659, 11.467, 25.189], [3.854, 2.725, 19.491], [3.908, 3.82, 23.182], [2.166, 6.658, 19.798], [3.91, 10.322, 24.764], [7.913, 8.37, 15.736], [7.407, 5.071, 24.766], [10.882, 4.017, 21.052], [10.893, 7.938, 19.614], [2.146, 5.203, 21.256], [3.91, 1.293, 23.375], [2.181, 10.506, 21.454], [9.158, 7.657, 23.664], [10.913, 9.072, 23.178], [2.237, 7.958, 21.461], [9.185, 2.705, 21.414], [10.91, 10.319, 24.766], [2.166, 2.684, 21.562], [3.911, 6.544, 23.377], [3.736, 10.642, 19.372], [5.577, 2.636, 21.53], [2.159, 7.657, 23.662], [2.061, 6.583, 17.669], [9.142, 5.21, 21.197], [9.157, 7.932, 21.537], [9.16, 9.026, 25.135], [9.159, 11.468, 25.194], [7.411, 4.016, 21.005], [3.96, 5.558, 19.532], [9.3, 6.511, 17.667], [10.911, 3.819, 23.184], [4.814, 9.327, 18.013], [10.892, 9.37, 20.992], [3.92, 4.114, 21.061], [0.742, 10.625, 19.374], [5.661, 2.408, 23.664], [3.911, 9.07, 23.18], [2.159, 6.217, 25.19], [5.659, 6.217, 25.191], [5.694, 6.647, 19.846], [2.16, 2.407, 23.666], [9.161, 3.777, 25.139], [5.592, 7.378, 17.719], [5.688, 5.172, 21.313], [9.156, 6.217, 25.193], [7.408, 6.543, 23.377], [10.92, 5.435, 19.485], [7.413, 9.072, 23.179], [2.159, 9.026, 25.133], [7.412, 1.295, 23.376], [2.161, 11.467, 25.192], [3.861, 9.355, 21.13], [10.909, 5.071, 24.768], [5.79, 10.411, 20.894], [5.622, 7.911, 21.518], [7.437, 8.049, 19.557], [9.162, 2.409, 23.667], [10.907, 6.544, 23.379], [3.757, 6.911, 16.256], [7.118, 2.729, 19.458], [1.238, 8.8, 12.459], [0.851, 3.108, 13.396], [9.243, 1.391, 13.076], [10.964, 5.039, 17.33], [4.739, 2.413, 15.833], [9.247, 1.495, 19.191], [0.72, 2.816, 19.419], [7.435, 6.363, 16.496], [5.942, 10.96, 18.002], [0.365, 9.123, 16.778], [0.467, 5.316, 13.736], [2.852, 3.384, 11.933], [3.643, 9.136, 16.533]]}, "run_times": ["melt and quench of 2 cells with the learned potential PET-MAD, 64 runs (159 atoms): 3,173 to 6,071 s each on 4 vCPUs (AMD EPYC).", "r²SCAN relaxation, 127 runs (159 atoms): 117 to 1,198 s each on 16 vCPUs (AMD EPYC, Intel Xeon).", "HSE06 single point, 4 runs (159 atoms): 474 to 796 s each on 16 vCPUs (AMD EPYC, Intel Xeon)."]}